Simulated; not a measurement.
{"conductor": "Ta (bcc)", "boundary": "Σ43 (335)[1-10] symmetric tilt boundary", "disorientation_deg": 60.8, "series": ["The resistance of grain boundaries in Ta (bcc): symmetric tilt about [1-10]", "The resistance of the Σ43 (335)[1-10] symmetric tilt boundary in cubic conductors"], "method": "Landauer transmission at zero bias between two semi-infinite perfect crystals, from plane-wave PAW DFT in our DFT code, in r²SCAN, PBEsol, LAK (the meta-GGA of Lebeda, Aschebrock and Kümmel) and PBEsol+SOC (with spin–orbit coupling), all on one structure. The junction's potential comes from a slab of 217 atoms, with about 15 Å or more of each crystal, k-points that span 38 Å or more, a Gaussian smearing of 0.1 eV and no search for lower electronic states. Each crystal's potential comes from a bulk run of its own. The plane waves fade out smoothly around 330 eV in r²SCAN, 300 eV in PBEsol, 570 eV in LAK and 300 eV in PBEsol+SOC. The conductance per area, G, is averaged over the electrons' energies at 300 K, with the atoms at rest, and is summed over 202 inequivalent k-points in r²SCAN, which the program refined. With G₁ and G₂ the perfect crystals' ballistic conductances, the specific resistance is 1/G − (1/G₁ + 1/G₂)/2, a formula that takes the arriving electrons' directions to be randomised. 1 fΩ m² is 10⁻¹⁵ Ω m². In r²SCAN, PBEsol, LAK and PBEsol+SOC we left out the program's second self-consistent run, at 300 K and on refined k-points.", "structure_found_by": "The clean boundary is flat, ordered and at 0 K. 11,631 trials on interatomic potentials, ranked by the learned potential PET-MAD, proposed its forms. r²SCAN relaxed the best in a periodic bicrystal, whose boundaries are about 12 Å apart, and this is the lowest that ended soundly, or the simplest that ties with it. It was then set between two perfect crystals at r²SCAN's lattice, which were held at the offset of that bicrystal's grains, and r²SCAN relaxed the 25 Å between them again, in a slab with about 7 Å or more of each.", "tests": "On 15 ordered grain boundaries in 11 conductors, 25 Å of each crystal in the slab changed the resistance by at most 0.5%. Relaxing a region about 10 Å thicker around each of those boundaries changed its resistance by at most 2%. As a second code, SIESTA with TBtrans repeated 200 of our smaller ordered boundaries in PBEsol, on the same structures and by the same formula. Of those, 95 had a guest, and 183 were drawn at random. It gave no result on 2 more. Our DFT code's whole resistance differed from SIESTA's by a median 1.3%, and by at most 20%.", "lab_check": "This method missed its lab check. As a share of what measured polycrystals show for each boundary crossed, which is itself uncertain by up to twofold, the median resistance of clean coincidence boundaries was about 90% in Al, 20% in Cu and 20% in Ni. Against less certain measurements it was about 50% in Au and 80% in Mo. Aluminium's coherent twin resisted 9 times as much as in its one measurement, in each of two programs. Earlier studies by this method missed too, as real boundaries in bulk metals resisted more than the calculated ones.", "doubts": ["Some of these results are doubtful; see the notes after them."], "results": {"r²SCAN": {"specific_resistance_fOhm_m2": 0.559, "conductance_per_fOhm_m2": 0.8769, "perfect_crystal's_ballistic_conductance_per_fOhm_m2": 1.72, "percent_of_channels_reflected": 49.0, "program's_estimate_of_the_k_sum's_error_in_the_conductance_percent": 0.7}, "PBEsol": {"specific_resistance_fOhm_m2": 0.531, "conductance_per_fOhm_m2": 0.9121, "perfect_crystal's_ballistic_conductance_per_fOhm_m2": 1.77, "percent_of_channels_reflected": 48.4, "program's_estimate_of_the_k_sum's_error_in_the_conductance_percent": 0.8}, "LAK": {"specific_resistance_fOhm_m2": 0.602, "conductance_per_fOhm_m2": 0.825, "perfect_crystal's_ballistic_conductance_per_fOhm_m2": 1.64, "percent_of_channels_reflected": 49.6, "program's_estimate_of_the_k_sum's_error_in_the_conductance_percent": 0.9}, "PBEsol+SOC": {"specific_resistance_fOhm_m2": 0.542, "conductance_per_fOhm_m2": 0.9003, "perfect_crystal's_ballistic_conductance_per_fOhm_m2": 1.76, "percent_of_channels_reflected": 48.8, "program's_estimate_of_the_k_sum's_error_in_the_conductance_percent": 0.8}}, "range_across_methods_as_percent_of_their_mean": 12.7, "resistivity_that_one_such_boundary_across_a_line_every_10_nm_would_add_uOhm_cm": {"r²SCAN": 5.59, "PBEsol": 5.31, "LAK": 6.02, "PBEsol+SOC": 5.42}, "copper_calculated_likewise": {"boundary": "Σ5 (210)[001] symmetric tilt boundary", "specific_resistance_fOhm_m2": {"r²SCAN": 0.142, "PBEsol": 0.14, "LAK": 0.146}, "this_boundary's_over_that": {"r²SCAN": 3.9, "PBEsol": 3.8, "LAK": 4.1}}, "the_boundary": {"about": "In r²SCAN, for the clean boundary in the periodic bicrystal. A bond joins atoms within 3.99 Å. An atom is disturbed if its neighbours lie, as a root mean square, over a tenth of the shortest bond from their places in either grain. The grains are distorted even in their middles, so the bicrystal's two boundaries interact. ", "lattice_constants_A": [3.305, 3.305, 3.305], "energy_J_m2": 0.949, "excess_volume_A3_per_A2": 0.07, "repeat's_area_A2": 71.6, "the_boundary's_plane_is": "no mirror or glide plane", "disturbed_atoms_per_nm2": 23.7, "net_bonds_missing_per_nm2": 0.0, "shortest_distances_A": {"bicrystal": {"Ta–Ta": 2.6}, "bulk": {"Ta–Ta": 2.86}}}, "its_electrons": {"method": "r²SCAN", "percent_reflected_at_0.15_eV_below_the_Fermi_level_at_it_and_0.15_eV_above": [50, 49, 50], "least_and_most_Bader_charge_e": {"between_the_crystals": {"Ta": [-0.25, 0.17]}, "in_the_lower_crystal": {"Ta": 0.0}}}, "structure": {"repeat_in_the_plane_A": [[4.6737, 0.0, 0.0], [2.3369, 15.3238, 0.0]], "lower_crystal": {"fills_the_heights_below_A": -0.104, "vectors_A": [[-4.6737, 0.0, 0.0], [2.3369, -15.3238, 0.0], [0.0, 2.8509, 0.252]], "atoms_A": [["Ta", 5.842, 8.761, 6.07]]}, "atoms_between_A": [["Ta", 1.168, 1.628, 0.011], ["Ta", 1.168, 4.489, 0.263], ["Ta", 1.168, 7.341, 0.54], ["Ta", 5.842, 10.178, 0.799], ["Ta", 5.842, 13.022, 1.034], ["Ta", 3.505, 0.554, 1.271], ["Ta", 3.505, 3.429, 1.512], ["Ta", 3.505, 6.294, 1.792], ["Ta", 3.505, 9.124, 2.09], ["Ta", 3.505, 11.949, 2.32], ["Ta", 3.505, 14.792, 2.53], ["Ta", 1.168, 2.344, 2.754], ["Ta", 1.168, 5.235, 3.025], ["Ta", 5.842, 8.071, 3.358], ["Ta", 5.842, 10.881, 3.613], ["Ta", 5.842, 13.709, 3.806], ["Ta", 3.505, 1.254, 4.002], ["Ta", 3.505, 4.151, 4.222], ["Ta", 3.505, 7.031, 4.593], ["Ta", 3.505, 9.836, 4.924], ["Ta", 3.505, 12.648, 5.096], ["Ta", 1.168, 0.166, 5.256], ["Ta", 1.168, 3.056, 5.449], ["Ta", 1.168, 5.992, 5.817], ["Ta", 5.842, 8.789, 6.217], ["Ta", 5.842, 11.596, 6.419], ["Ta", 5.842, 14.42, 6.555], ["Ta", 3.505, 1.951, 6.709], ["Ta", 3.505, 4.857, 6.875], ["Ta", 3.505, 7.77, 7.483], ["Ta", 3.505, 10.541, 7.79], ["Ta", 3.505, 13.344, 7.877], ["Ta", 1.168, 0.85, 7.974], ["Ta", 1.168, 3.745, 8.128], ["Ta", 1.168, 6.788, 8.756], ["Ta", 5.842, 9.561, 9.116], ["Ta", 5.842, 12.314, 9.24], ["Ta", 5.842, 15.124, 9.295], ["Ta", 3.505, 2.605, 9.388], ["Ta", 3.505, 5.437, 9.402], ["Ta", 3.505, 8.552, 10.367], ["Ta", 3.505, 11.332, 10.594], ["Ta", 3.505, 14.112, 10.625], ["Ta", 1.168, 1.591, 10.661], ["Ta", 1.168, 4.514, 10.743], ["Ta", 3.505, 6.263, 11.826], ["Ta", 3.505, 0.664, 12.024], ["Ta", 5.842, 13.201, 12.026], ["Ta", 3.505, 3.45, 12.022], ["Ta", 5.842, 10.468, 12.015], ["Ta", 5.842, 7.774, 12.337], ["Ta", 1.168, 5.049, 13.346], ["Ta", 1.168, 2.205, 13.379], ["Ta", 3.505, 14.725, 13.414], ["Ta", 3.505, 11.889, 13.451], ["Ta", 3.505, 9.047, 13.509], ["Ta", 3.505, 6.235, 14.428], ["Ta", 3.505, 3.319, 14.723], ["Ta", 3.505, 0.451, 14.806], ["Ta", 5.842, 12.929, 14.857], ["Ta", 5.842, 10.122, 14.92], ["Ta", 1.168, 7.344, 15.445], ["Ta", 1.168, 4.408, 15.952], ["Ta", 1.168, 1.503, 16.082], ["Ta", 3.505, 13.972, 16.174], ["Ta", 3.505, 11.169, 16.263], ["Ta", 3.505, 8.396, 16.61], ["Ta", 3.505, 5.528, 17.112], ["Ta", 3.505, 2.601, 17.352], ["Ta", 5.842, 15.041, 17.494], ["Ta", 5.842, 12.218, 17.611], ["Ta", 5.842, 9.426, 17.832], ["Ta", 1.168, 6.619, 18.268], ["Ta", 1.168, 3.718, 18.59], ["Ta", 1.168, 0.818, 18.78], ["Ta", 3.505, 13.293, 18.946], ["Ta", 3.505, 10.475, 19.122], ["Ta", 3.505, 7.665, 19.483], ["Ta", 3.505, 4.807, 19.819], ["Ta", 3.505, 1.914, 20.056], ["Ta", 5.842, 14.368, 20.249], ["Ta", 5.842, 11.534, 20.429], ["Ta", 5.842, 8.717, 20.714], ["Ta", 1.168, 5.88, 21.037], ["Ta", 1.168, 2.994, 21.305], ["Ta", 1.168, 0.12, 21.519], ["Ta", 3.505, 12.598, 21.719], ["Ta", 3.505, 9.777, 21.961], ["Ta", 3.505, 6.948, 22.269], ["Ta", 3.505, 4.081, 22.539], ["Ta", 3.505, 1.203, 22.777], ["Ta", 5.842, 13.673, 23.005], ["Ta", 5.842, 10.838, 23.244], ["Ta", 5.842, 7.995, 23.526], ["Ta", 1.168, 5.134, 23.789], ["Ta", 1.168, 2.269, 24.047], ["Ta", 3.505, 14.741, 24.286]], "upper_crystal": {"fills_the_heights_above_A": 24.406, "vectors_A": [[4.6737, 0.0, 0.0], [-2.3369, 15.3238, 0.0], [0.0, -2.8509, 0.252]], "atoms_A": [["Ta", 1.168, 6.563, 18.232]]}}, "notes_on_the_results": {"doubts": ["Few or none of the search's random starts led straight to this form, so a lower one may well exist.", "A lower candidate was set aside, since its grains had distorted to their middles or its relaxation hadn't ended.", "The bicrystal in which it was searched was distorted even in its grains' middles, so thicker grains may have another form."]}, "run_times": ["r²SCAN relaxation between two leads, in our DFT code (153 atoms): 333 s on 32 vCPUs (AMD EPYC).", "r²SCAN transmission in our DFT code (217 atoms): 565 s on one H100.", "PBEsol transmission in our DFT code (217 atoms): 398 s on one H100.", "LAK transmission in our DFT code (217 atoms): 474 s on one H100.", "PBEsol+SOC transmission in our DFT code (217 atoms): 2,293 s on one H100."]}